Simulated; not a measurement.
{"fragment": "CH3F", "formula": "CH3F", "face": "Pt(111)", "about": "Part of a network of reactions for the thermal atomic layer deposition of Pt on itself. The slab was cut from the crystal at rev-vdW-DF2's lattice (a = 3.954 Å), and is 6.8 Å thick, with its lowest 50% of atoms held. In rev-vdW-DF2's tests of this slab with Cl, CO and an adatom, a finer k-mesh than the energies' moved an energy of adsorption by up to 0.02 eV (1.5%), a wider cell (where the site was the same) by 0.03 eV (1.7%), and more held layers by 0.04 eV (2.7%), where the percentages are of those energies' mean size.", "method": "Plane-wave PAW DFT. rev-vdW-DF2 made the structures and vibrations, from starts that learned potentials proposed, and r²SCAN+rVV10, optB88-vdW and RPBE are single points on those structures. optB88-vdW is close kin to rev-vdW-DF2, so their agreement shows little, and RPBE has no dispersion, so it binds large fragments too weakly. A star marks what is adsorbed. Each fragment is alone in its cell on a clean face, where a film that grows is crowded and rough. Energies are electronic, with no zero-point energy unless they say so. The slab is Pt76, with its lowest 38 atoms held, in a cell of 1.29 nm² by 25 Å, with a dipole correction. Its k-mesh is 2×2 shifted for structures and 3×3 shifted for energies, which are extrapolated from a Gaussian smearing of 0.2 eV. Each energy had a search for lower electronic states. rev-vdW-DF2's also tested for a magnet, and the other methods have spin only where it found one. Free molecules and solids were relaxed in rev-vdW-DF2 too, in cells and meshes of their own, and each method has one cutoff for them and the slab. Atoms count as bonded within 1.22 times the sum of their covalent radii plus 0.1 Å, and hollows of different stacking aren't told apart. Wavenumbers are with the slab held still, so by the reduced mass the stretch of a bond to one of its atoms is too low, by up to about half where that atom is much the lighter.", "search": "The learned potential PET-MAD relaxed 40 starts, which were made by docking it at random sites. It then tried 16 changes to the lowest. Another learned potential relaxed 96 more starts. DFT relaxed 5 of the proposed structures.", "known_errors": ["Against 9 binding energies of H, O and small molecules on Ru, Rh and Ir, derived from measurements, the mean absolute error was 0.33 eV (29% of the mean size) in rev-vdW-DF2, 0.49 (43%) in r²SCAN+rVV10, 0.33 (29%) in optB88-vdW and 0.29 (25%) in RPBE. In rev-vdW-DF2, all of them were too strong. RPBE's error is mostly that of NH₃ and two alkanes, which it binds too weakly or not at all. In rev-vdW-DF2, 7 differences between them of over 0.2 eV (0.61 on average) were 25% off, and 100% had the right sign. So rev-vdW-DF2 missed our pass mark (0.2 eV and 25%, with differences under 50% off and 85% right in sign). Trends between faces are barely tested. No measured case had a halogen, a precursor or a large ligand, or was on Mo or a compound.", "A random 75 early fragments were searched again, about three times as hard and from another seed. In rev-vdW-DF2 that found a state over 0.1 eV lower (3% of a mean formation energy) in 6 of them, by at most 0.8 eV. The larger ones among them had had about 50 to 65 starts on PET-MAD, where later ones have 112."], "adsorption_energy_eV": {"reaction": "CH3F(g) → CH3F*", "rev-vdW-DF2": -0.22, "r²SCAN+rVV10": -0.32, "optB88-vdW": -0.27, "RPBE": 0.13, "range": "0.45 eV, 191% of their mean size (0.10 eV without RPBE)", "signs": "differ, but only by RPBE's"}, "formation_energy_eV": {"reaction": "CH4(g) + HF(g) → CH3F* + H2(g)", "rev-vdW-DF2": 0.89, "r²SCAN+rVV10": 0.88, "optB88-vdW": 0.8, "RPBE": 1.34, "range": "0.54 eV, 55% of their mean size (0.09 eV without RPBE)", "signs": "agree"}, "desorption": {"about": "Whole, by detailed balance with an ideal gas, assuming that every collision sticks with no barrier, on 15 sites a nm². It may react sooner. The adsorbate's atoms vibrate harmonically on a rigid slab, with imaginary modes and those under 50 cm⁻¹ raised to that, which understates the entropy of what is loosely bound.", "°C": [200, 300, 400], "rev-vdW-DF2_zero_point_change_on_adsorbing_eV": 0.02, "free_energy_of_adsorption_at_10_Pa_eV": {"rev-vdW-DF2": [0.76, 0.95, 1.14], "r²SCAN+rVV10": [0.66, 0.85, 1.03], "optB88-vdW": [0.7, 0.89, 1.08]}, "log10_rate_constant_per_s": {"rev-vdW-DF2": [12.2, 12.4, 12.6], "r²SCAN+rVV10": [11.1, 11.5, 11.8], "optB88-vdW": [11.6, 12.0, 12.1], "range": [1.1, 0.9, 0.8]}, "unbound_at_this_structure_or_too_weakly_bound_for_a_rate_in": ["RPBE"]}, "in_rev-vdW-DF2": {"bonded": "no bond to the slab", "bonds_to_the_slab_Å": "none, and the nearest contact is 2.85 Å", "own_bonds_Å": {"C1–H2": 1.1, "C1–H3": 1.1, "C1–H4": 1.1, "C1–F5": 1.41}, "bader_charge_e": -0.01, "bader_charges_e": {"C1": 0.53, "H2": 0.03, "H3": 0.04, "H4": 0.03, "F5": -0.64}, "work_function_eV": {"clean": 5.95, "with_it": 5.61}, "largest_move_of_a_slab_atom_Å": 0.01, "wavenumbers_cm-1": "20 29 39 71 89 109 974 1144 1145 1417 1427 1429 2928 3009 3035", "structure_Å": "C1 0.00 0.00 3.39; H2 0.59 -0.88 3.10; H3 -0.03 0.11 4.48; H4 -1.02 -0.08 2.98; F5 0.61 1.14 2.85"}, "run_times": ["a search for a fragment's poses with the learned potential PET-MAD (81 atoms): 254 s on 16 vCPUs (Intel Xeon).", "relaxations with a learned potential, and not DFT (81 atoms): 12 s on one shared H100.", "rev-vdW-DF2 relaxation of a slab, 6 runs (76 to 81 atoms): 85 to 381 s each on 16 vCPUs (AMD EPYC, Intel Xeon).", "rev-vdW-DF2 single point on a slab, with a search for lower electronic states, 3 runs (76 to 81 atoms): 26 to 595 s each on 16 vCPUs (AMD EPYC).", "r²SCAN+rVV10 single point on a slab, with a search for lower electronic states, 2 runs (76 to 81 atoms): 201 to 219 s each on 16 vCPUs (AMD EPYC).", "optB88-vdW single point on a slab, with a search for lower electronic states, 2 runs (76 to 81 atoms): 106 to 153 s each on 16 vCPUs (AMD EPYC).", "RPBE single point on a slab, with a search for lower electronic states, 2 runs (76 to 81 atoms): 88 to 110 s each on 16 vCPUs (Intel Xeon).", "rev-vdW-DF2 force constants of an adsorbate by finite differences in the DFT code (81 atoms): 1,002 s on 16 vCPUs (AMD EPYC)."]}